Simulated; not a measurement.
{"formula": "C15H10Br2O", "space_group": "P-1", "property": "Bader charges", "method": {"name": "r²SCAN+rVV10, with Bader's analysis of an all-electron density by linearised augmented plane waves (LAPW), on the structure that was relaxed by PAW", "program": "dft", "known_error": "We give no figure for the error by LAPW, which is used since the crystal has a C–C bond under 1.3 Å. How the electrons of a short C–C bond, triple or double, are divided between its two carbons is sensitive to the method and the basis, so those carbons' own charges are less sure than an element's mean."}, "notes": ["Sites are numbered by element in the order of the structure's list, and are given only where an element's atoms differ by 0.05 e or more.", "A Bader charge is not an oxidation state: in a salt it's usually smaller, and in an alloy it also counts how the atoms share the space.", "Our own script averages the atoms' charges, and gives any maximum of the density on a bond between two like atoms of a non-metal or metalloid to those atoms.", "The remaining notes are on the crystal's structure and ground state.", "In a crystal of molecules, the gap in r²SCAN+rVV10 was typically 35 to 45% narrower than by G₀W₀ in our tests."], "structure": {"cell": {"a": 5.705, "b": 11.127, "c": 11.67, "alpha": 114.62, "beta": 99.97, "gamma": 99.11}, "sites": [["C", "2i", 0.0118, 0.4705, 0.3041], ["C", "2i", 0.0172, 0.1654, 0.3487], ["C", "2i", 0.0327, 0.4195, 0.6505], ["C", "2i", 0.0839, 0.2848, 0.5965], ["C", "2i", 0.1031, 0.1399, 0.2381], ["C", "2i", 0.1668, 0.2595, 0.4721], ["C", "2i", 0.2899, 0.2752, 0.6935], ["C", "2i", 0.3152, 0.7507, 0.151], ["C", "2i", 0.3392, 0.2103, 0.2535], ["C", "2i", 0.3333, 0.147, 0.663], ["C", "2i", 0.3577, 0.6226, 0.1178], ["C", "2i", 0.4005, 0.3311, 0.4841], ["C", "2i", 0.4436, 0.3896, 0.8036], ["C", "2i", 0.4697, 0.8671, 0.2593], ["C", "2i", 0.4892, 0.3073, 0.3755], ["H", "2i", -0.0129, 0.066, 0.1422], ["H", "2i", 0.0497, 0.3726, 0.2639], ["H", "2i", 0.1661, 0.889, 0.6621], ["H", "2i", 0.2019, 0.7993, 0.3658], ["H", "2i", 0.2158, 0.0571, 0.577], ["H", "2i", 0.2366, 0.5328, 0.0333], ["H", "2i", 0.3277, 0.6374, 0.6138], ["H", "2i", 0.4121, 0.49, 0.8278], ["H", "2i", 0.4328, 0.9664, 0.2842], ["H", "2i", 0.5191, 0.4046, 0.5796], ["O", "2i", 0.1352, 0.8198, 0.4407], ["Br", "2i", 0.033, 0.7678, 0.0513], ["Br", "2i", 0.4657, 0.172, 0.1051]], "relaxed_in": "r²SCAN+rVV10", "starting_structure": "a measured one from the Crystallography Open Database"}, "values": {"mean_charges_e": {"C": 0.0, "H": 0.13, "O": -1.11, "Br": -0.09}, "charges_of_unlike_sites_e": {"C1": -0.03, "C2": 0.0, "C3": -0.33, "C4": 0.63, "C5": 0.01, "C6": -0.02, "C7": -0.02, "C8": -0.11, "C9": -0.11, "C10": -0.01, "C11": 0.02, "C12": 0.0, "C13": -0.01, "C14": -0.01, "C15": 0.02, "H1": 0.06, "H2": 0.19, "H3": 0.06, "H4": 0.59, "H5": 0.08, "H6": 0.06, "H7": 0.07, "H8": 0.06, "H9": 0.06, "H10": 0.06}, "mean_basin_volumes_Å3": {"C": 11.2, "H": 6.0, "O": 16.3, "Br": 36.4}}, "ground_state": {"method": "r²SCAN+rVV10", "program": "dft", "energy_above_hull_meV_per_atom": 289, "magnetic_order": "none"}, "notes_on_the_results": {"notes": ["The DFT code warned that the density is so flat near the carbons of a short C–C bond that a maximum could easily appear or vanish there, and that even a small error or strain could then change such an atom's charge by over 1 e.", "The remaining notes are on the crystal's structure and ground state.", "Its volume ends 5% smaller than in the measured structure from which it began. The calculation leaves out thermal and zero-point expansion."]}, "run_times": {"this_property": ["r²SCAN+rVV10 all-electron LAPW single point with Bader charges (56 atoms, 72 k-points): 31 min on 16 vCPUs (Intel Xeon)."]}}